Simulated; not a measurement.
{"formula": "BaYAgS3", "space_group": "Cmcm", "property": "Seebeck coefficient against doping and temperature", "of": {"carriers": "holes"}, "method": {"name": "Boltzmann equation at a constant relaxation time, on r²SCAN's bands with spin–orbit coupling", "program": "The DFT code and BoltzTraP2 26.3.1", "known_error": "In our only tests with gaps over 1 eV in r²SCAN, on three oxides and TiCoSb, whose gaps reach 2.2 eV, it fell short of all 14 measured coefficients, typically by a third. Our checks add no k-points between the lines that a note describes, so a value can occasionally be off by several times what they show, above all where many bands cross near an edge, as in a supercell."}, "notes": ["Each mass is that of one parabolic band with as many holes and the same conductivity or Seebeck coefficient.", "The values without an axis are for grains of all orientations side by side.", "While one sign of carrier conducts, the coefficient depends on how the relaxation time changes with energy, and not on its length. The second set of values has scattering in proportion to the density of states, which in doped crystals missed measurements by more, nearly always falling short, and sometimes had the wrong sign.", "Doping only moves the Fermi level in the static crystal's bands, which is crude at 10²¹ per cm³. Phonon drag and polarons are left out, and whether the crystal can be so doped or so heated isn't calculated.", "The remaining notes are on the crystal's structure and ground state.", "r²SCAN puts Cu's and Ag's filled d levels too high, so such a compound's gap is typically 0.6 to 1.1 eV too narrow, and can close."], "structure": {"cell": {"a": 4.131, "b": 13.728, "c": 10.35}, "sites": [["Ag", "4c", 0, 0.4682, 0.25], ["Ba", "4c", 0, 0.7462, 0.25], ["Y", "4a", 0, 0, 0], ["S", "4c", 0, 0.076, 0.25], ["S", "8f", 0, 0.3666, 0.05]], "relaxed_in": "r²SCAN", "starting_structure": "a calculated one from the Alexandria database"}, "values": {"net_doping_per_cm3": [1e+18, 1e+19, 1e+20, 1e+21], "seebeck_coefficient_microvolt_per_K": {"300 K": [492, 300, 149, 66], "600 K": [638, 442, 258, 115], "900 K": [713, 516, 322, 151]}, "seebeck_coefficient_with_scattering_by_density_of_states_microvolt_per_K": {"300 K": [411, 218, 62, 21], "600 K": [527, 330, 149, 45], "900 K": [604, 406, 217, 72]}, "seebeck_coefficient_by_axis_microvolt_per_K": {"a": {"300 K": [472, 280, 126, 68], "600 K": [617, 421, 242, 118], "900 K": [704, 506, 315, 154]}, "b": {"300 K": [504, 311, 157, 67], "600 K": [650, 453, 268, 117], "900 K": [720, 522, 328, 152]}, "c": {"300 K": [530, 338, 180, 62], "600 K": [662, 464, 274, 109], "900 K": [721, 523, 327, 147]}}, "conductivity_over_relaxation_time_1e18_per_ohm_m_s": {"300 K": [0.031, 0.3, 2.6, 20], "600 K": [0.024, 0.24, 2.3, 19], "900 K": [0.02, 0.2, 1.9, 16]}, "conductivity_over_relaxation_time_by_axis_1e18_per_ohm_m_s": {"a": {"300 K": [0.053, 0.51, 3.8, 24], "600 K": [0.034, 0.33, 3.0, 23], "900 K": [0.026, 0.26, 2.5, 20]}, "b": {"300 K": [0.018, 0.17, 1.6, 14], "600 K": [0.015, 0.15, 1.4, 13], "900 K": [0.013, 0.13, 1.3, 11]}, "c": {"300 K": [0.023, 0.23, 2.4, 23], "600 K": [0.023, 0.23, 2.3, 21], "900 K": [0.021, 0.21, 2.0, 18]}}, "undoped_seebeck_coefficient_microvolt_per_K": {"900 K": -338}, "undoped_seebeck_coefficient_with_scattering_by_density_of_states_microvolt_per_K": {"900 K": -794}, "undoped_seebeck_coefficient_by_axis_microvolt_per_K": {"a": {"900 K": -502}, "b": {"900 K": -388}, "c": {"900 K": null}}, "undoped_conductivity_over_relaxation_time_1e18_per_ohm_m_s": {"900 K": 2.4e-05}, "undoped_conductivity_over_relaxation_time_by_axis_1e18_per_ohm_m_s": {"a": {"900 K": 3.7e-05}, "b": {"900 K": 1.7e-05}, "c": {"900 K": 1.8e-05}}, "undoped_carriers_of_each_sign_per_cm3": {"900 K": 430000000000000.0}, "fermi_level_below_the_valence_band_top_eV": {"300 K": [-0.08, -0.02, 0.06, 0.21], "600 K": [-0.24, -0.12, 0.01, 0.19], "900 K": [-0.43, -0.25, -0.06, 0.16]}, "conductivity_mass_in_electron_masses": {"300 K": [0.91, 0.93, 1.1, 1.4], "600 K": [1.2, 1.2, 1.2, 1.5], "900 K": [1.4, 1.4, 1.5, 1.7]}, "seebeck_mass_in_electron_masses": {"300 K": [0.99, 1.0, 1.3, 2.2], "600 K": [1.5, 1.6, 1.7, 2.1], "900 K": [1.8, 1.8, 1.9, 2.1]}, "highest_power_factor_over_relaxation_time_1e10_W_per_m_K2_s": {"300 K": 9.1, "600 K": 25, "900 K": 38}, "doping_at_that_power_factor_per_cm3": {"300 K": 7e+20, "600 K": 8e+20, "900 K": 9e+20}, "seebeck_coefficient_at_that_power_factor_microvolt_per_K": {"300 K": 78, "600 K": 130, "900 K": 159}, "with_a_coefficient_of_at_least_100_microvolt_per_K": {"highest_power_factor_over_relaxation_time_1e10_W_per_m_K2_s": {"300 K": 8.3}, "doping_at_that_power_factor_per_cm3": {"300 K": 4e+20}, "seebeck_coefficient_at_that_power_factor_microvolt_per_K": {"300 K": 101}}, "gap_of_these_bands_eV": 1.99}, "ground_state": {"method": "r²SCAN", "program": "dft", "energy_above_hull_meV_per_atom": 0, "magnetic_order": "none"}, "notes_on_the_results": {"notes": ["The bands have a gap of 1.99 eV, against a gap of 1.99 eV without spin–orbit coupling.", "Within 0.3 eV of their top, the valence bands have maxima at Γ (one valley), at Γ (one valley, 0.09 eV lower) and at Γ (one valley, 0.15 eV lower).", "The sums count the calculated bands' states within 1.2 eV of the band edges, with BoltzTraP2's limit on the Fermi function's argument (fd._FD_XMAX) set to 60. For the second set, our script finds the mean squared velocity at each energy in bins of 0.005 meV, on up to eight randomly shifted k-meshes.", "BoltzTraP2 interpolated the bands from 361 k-points that symmetry leaves distinct, and misses further points near the edges by about 1 meV. The crystal's lattice planes lie up to 10.4 Å apart, so each k-point near a band edge was put on a line of 12 across the zone, at right angles to those planes. As a check, the sums were repeated with lines of half as many, and with a Fourier series that is smoother from one line to the next, each time with other random shifts. That changes the given tables of Seebeck coefficients and conductivities by 4% or less, with a coefficient's size taken as at least 86 μV/K and at most 500. Any that it changes by over 5%, or doesn't give, is null, as is an axis's coefficient wherever its conductivity is. So is any mass or power factor that rests on one, or itself changes by over 10%, or whose best doping isn't settled.", "The undoped values hang on the gap, and the coefficient above all on the assumption that electrons and holes have the same relaxation time. At 900 K they hold only for a perfect crystal, since a real one's defects can outnumber so few carriers. At 300 and 600 K so few carriers cross the gap that they aren't given.", "The highest power factor is sought among the dopings of 10¹⁷ to 10²¹ per cm³ that give the coefficient the carriers' own sign, and leave the Fermi level within 0.5 eV of the gap. At 300 K its coefficient is under 100 μV/K in size, so the carriers' own conduction of heat would leave a poor thermoelectric."]}, "run_times": {"this_property": ["r²SCAN+SOC single point with band energies, 3 runs (12 atoms, 48 k-points): from 22 s (bands at 34 k-points) to 39 s (bands at 90 k-points) on 16 vCPUs (Intel Xeon), summing to 99 s.", "r²SCAN+SOC single point with band energies (12 atoms, 48 k-points, bands at 207 k-points): 2.4 min on 16 vCPUs (Intel Xeon).", "BoltzTraP2, band interpolation and Boltzmann transport, 3 runs (12 atoms, 11 bands): from 16 s (251 irreducible k-points) to 18 s (361 irreducible k-points) on 4 vCPUs (AMD EPYC), summing to 50 s.", "BoltzTraP2, band interpolation and search for valleys (12 atoms, 11 bands, 160 irreducible k-points): 3 s on 4 vCPUs (AMD EPYC).", "Together these used 68 vCPU-minutes."]}}